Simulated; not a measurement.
{"formula": "Na2Al2Se3", "space_group": "C2/m", "property": "relaxed structure and formation energy", "method": {"name": "r²SCAN", "program": "dft", "known_error": "On compounds other than oxides and halides in our tests, it missed measured formation enthalpies by 0.06 eV per atom and volumes by 1.6% on average. Its competing phases and elements may have used any of our builds. Put on one zero, their energies agreed within 0.13 meV per atom in nine of ten, but about one magnetic run in fifty ended in another state."}, "notes": ["A learned potential took the relaxation's first steps, and DFT finished it. No distortion of lower symmetry was looked for, except any that an order of spins or orbitals brings, so the crystal may be unstable against one.", "The hull is built from a list of measured and predicted phases of these elements, in the same method. Most of those were relaxed by a learned potential and then loosely by DFT, which in a few left the potential's cell as it was.", "A label such as Na1 counts that element's sites, in the structure's order.", "The formation energy is relative to bcc Na, fcc Al and trigonal Se.", "Our list of phases has no other structure of this formula, so none was compared.", "The gap in r²SCAN is typically 20 to 30% too narrow, by our tests."], "structure": {"cell": {"a": 6.84, "b": 11.843, "c": 8.715, "beta": 105.11}, "sites": [["Na", "2a", 0, 0, 0], ["Na", "2d", 0, 0.5, 0.5], ["Na", "4g", 0, 0.3388, 0], ["Al", "8j", 0.0498, 0.1673, 0.6506], ["Se", "4i", 0.2453, 0, 0.764], ["Se", "8j", 0.2397, 0.1715, 0.2338]], "relaxed_in": "r²SCAN", "before_relaxation": {"source": "a guess, made by putting other elements into another crystal's structure, and relaxing or resizing it with learned potentials", "space_group": "C2/m", "cell": {"a": 6.839, "b": 11.851, "c": 8.699, "beta": 105.17}, "sites": [["Na", "2a", 0, 0, 0], ["Na", "2d", 0, 0.5, 0.5], ["Na", "4g", 0, 0.3408, 0], ["Al", "8j", 0.0489, 0.1683, 0.6504], ["Se", "4i", 0.2472, 0, 0.7602], ["Se", "8j", 0.241, 0.1695, 0.2315]]}}, "values": {"formation_energy_eV_per_atom": -1.116, "energy_above_hull_meV_per_atom": 15, "cohesive_energy_eV_per_atom": 3.53, "band_gap_eV": 2.24, "gap_is_direct": false, "least_direct_gap_eV": 2.52, "density_g_per_cm3": 3.28, "volume_Å3_per_atom": 24.34, "magnetic_order": "none", "dimensions_of_bonding": 3, "is_polar": false, "nearest_neighbours_Å": {"Al–Se": 2.44, "Na–Se": 2.97}, "neighbours": {"Na1": "6 Se (2 at 2.97 and 4 at 3.04 Å) [NaSe₆ octahedron, angles 81 to 99°]", "Na2": "6 Se (2 at 3.23 and 4 at 3.24 Å) [NaSe₆ octahedron, angles 78 to 102°]", "Na3": "6 Se (2 at 3.00, 2 at 3.01 and 2 at 3.04 Å) [NaSe₆ octahedron, angles 80 to 101°]", "Al": "3 Se (1 at 2.44 and 2 at 2.45 Å) and 1 Al at 2.53 Å [AlSe₃, with angles of 105 and 106°]", "Se1": "2 Al at 2.45 Å (108° apart) and 4 Na (1 at 2.97, 2 at 3.01 and 1 at 3.23 Å)", "Se2": "2 Al at 2.44 and 2.45 Å (107° apart) and 4 Na (1 at 3.00, 2 at 3.04 and 1 at 3.24 Å)"}, "shortest_distances_of_other_pairs_Å": {"Na–Al": 3.72, "Na–Na": 3.82}, "lowest_mixture_of_other_formulas": [{"formula": "NaAlSe2", "space_group": "I-42d", "share_of_atoms": 0.571, "formation_energy_eV_per_atom": -1.23, "structure_is_from": "our own calculations"}, {"formula": "Na3AlSe3", "space_group": "P2_1/c", "share_of_atoms": 0.333, "formation_energy_eV_per_atom": -1.285, "structure_is_from": "the Materials Project"}, {"formula": "Al", "share_of_atoms": 0.095}], "energy_above_that_mixture_meV_per_atom": 15}, "notes_on_the_results": {"notes": ["Through their 6 Se, Na1 and Na3 each share edges with 8 Na and 4 Al, and corners with 2 Na (Na–Se–Na 177 to 178°) and 4 Al. Through its 6 Se, Na2 shares edges with 6 Na, and corners with 6 Na (Na–Se–Na 177 to 178°) and 12 Al. Through its 3 Se, Al shares edges with 3 Na, and corners with 6 Na and 3 Al (Al–Se–Al 107 to 108°).", "The relaxed crystal is itself among the listed phases, one built by analogy with a form of Na₂Ga₂Se₃.", "No moments survive from a start with parallel spins.", "The band gap is indirect, from the zone-boundary point k = (0, 0, 0.5) to the zone-boundary point k = (0.5, 0.5, −0.5). The least direct gap lies at the zone-boundary point k = (0, 0, 0.5). Here k is in the reciprocal axes of the conventional cell."]}, "run_times": {"relaxation_and_ground_state": ["The learned potential PET-MAD, first guess at the structure, which DFT may not use (14 atoms): 7 s on 4 vCPUs (AMD EPYC).", "r²SCAN single point (14 atoms, 30 k-points, spin-polarised): 8 s on 4 vCPUs (AMD EPYC).", "r²SCAN single point (14 atoms, 135 k-points): 9 s on 16 vCPUs (Intel Xeon).", "r²SCAN relaxation (14 atoms, 30 k-points, 6 steps): 9 s on 16 vCPUs (Intel Xeon).", "r²SCAN single point with band energies, 2 runs (14 atoms, 30 k-points): 5 s (bands at 59 k-points) and 10 s (bands at 78 k-points) on 16 vCPUs (Intel Xeon).", "r²SCAN single point with band energies (14 atoms, 30 k-points, bands at 34 k-points): 13 s on 4 vCPUs (AMD EPYC).", "Together these used 11 vCPU-minutes."]}}